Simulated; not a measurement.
{"formula": "Sn3GeSe4", "space_group": "Pm", "property": "large polarons", "method": {"name": "r²SCAN+rVV10, by Fröhlich's model and Feynman's solution of it, from the band masses, the Born charges and the vibrations at Γ, with the response to a field in r²SCAN", "program": "dft", "known_error": "In our tests on six simple semiconductors and halides, the electrons' coupling lay within 20% of the value that follows from measurements in five (listed by Devreese, arXiv:cond-mat/0004497) and was half of it in CuCl (whose measured phonon we took from memory), and holes, edges of d or f bands and compounds of Pb, Bi or Po weren't tested."}, "notes": ["Spin–orbit coupling is left out. Where an edge is made of the levels of Sn or Se, other than s levels, it can change that carrier's mass severalfold, and the other values change with the mass.", "Masses are in electron masses, at the polar phonons' energy from each band edge, and α is the Fröhlich coupling. The model leaves out short-range forces, which can trap a carrier whatever its α.", "Here k is in the reciprocal vectors of the cell that is given."], "caution": "Some of these results are doubtful; see the notes after them.", "values": {"electron_frohlich_coupling": 0.448, "electron_polaron_binding_meV": 9.8, "electron_polaron_mass_m_e": 0.29, "hole_frohlich_coupling": 0.484, "hole_polaron_binding_meV": 11, "hole_polaron_mass_m_e": 0.33, "mean_longitudinal_polar_phonon_meV": 22}, "structure": {"cell": {"a": 4.579, "b": 4.039, "c": 11.367, "beta": 90.19}, "sites": [["Sn", "1a", 0, 0, 0], ["Sn", "1a", 0.2706, 0, 0.4906], ["Sn", "1b", 0.4959, 0.5, 0.7297], ["Ge", "1b", 0.7556, 0.5, 0.2351], ["Se", "1a", 0.3972, 0, 0.2528], ["Se", "1a", 0.8991, 0, 0.7574], ["Se", "1b", 0.4025, 0.5, 0.9668], ["Se", "1b", 0.8691, 0.5, 0.4547]], "relaxed_in": "r²SCAN+rVV10", "starting_structure": "a calculated one from the Open Quantum Materials Database"}, "ground_state": {"method": "r²SCAN+rVV10", "program": "dft", "energy_above_hull_meV_per_atom": 14, "magnetic_order": "none"}, "notes_on_the_results": {"notes": ["ε∞ is 14.70 and ε₀ is 28.6, and 1/ε∞ − 1/ε₀, as a mean over directions, is 0.0329. The longitudinal polar modes that screen most lie between 18 and 26 meV.", "Electrons, at a point near k = (0, 0.34, 0): the conductivity mass is 0.27, and α uses ⟨√m⟩² = 0.29. Summed over the polar modes, α is 0.45, and with a mean phonon of 22 meV the length √(ħ/2mω) is 24.5 Å. The polaron is bound by 9.8 meV, and its mass is 0.29. With the band's anisotropy, the coupling is taken to add to the polaron's mass as α = 0.50 would in a round band. By direction and band, the masses run from about 0.19 to 0.71 or more, so one mass stands for them only roughly. Another valley at Γ, 0.14 eV further from the gap, is left out.", "Holes, at a point near k = (0.43, 0, 0.29): the conductivity mass is 0.30, and α uses ⟨√m⟩² = 0.34. Summed over the polar modes, α is 0.48, and with a mean phonon of 22 meV the length √(ħ/2mω) is 22.6 Å. The polaron is bound by 10.6 meV, and its mass is 0.33. With the band's anisotropy, the coupling is taken to add to the polaron's mass as α = 0.57 would in a round band. By direction and band, the masses run from about 0.19 to 1.2 or more, so one mass stands for them only roughly.", "With so narrow a calculated gap, ε∞ and a light band's mass can be far off, and the polarons' values with them.", "The remaining notes are on the crystal's structure and ground state.", "At its size, the gap in r²SCAN+rVV10 is typically 20 to 40% too narrow, by our tests, and can be under half the real one."]}, "run_times": {"this_property": ["r²SCAN+rVV10 finite-difference Γ-point phonons with their ground state (8 atoms, 100 k-points): 87 s on 16 vCPUs (AMD EPYC).", "r²SCAN DFPT permittivity and Born charges with their ground state (8 atoms, 100 k-points, 840-point k-mesh for the density and further k-points of its own for the field's response): 3.2 min on 16 vCPUs (AMD EPYC).", "r²SCAN+rVV10 single point with band energies, 2 runs (8 atoms, 100 k-points): 20 s (bands at 197 k-points) and 35 s (bands at 196 k-points) on 16 vCPUs (Intel Xeon).", "r²SCAN+rVV10 single point with band energies, 4 runs (8 atoms, 100 k-points): from 16 s (bands at 1 k-point) to 33 s (bands at 20 k-points) on 4 vCPUs (Intel Xeon), summing to 1.7 min.", "Together these used 96 vCPU-minutes."]}}